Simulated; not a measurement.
{"formula": "Ca2GaBiSb", "space_group": "Pmmn", "property": "orbital make-up of the electronic states", "method": {"name": "r²SCAN+rVV10, with Löwdin's projections of the states", "program": "our DFT code", "known_error": "In our tests on 61 crystals, our DFT code and VASP agreed within 0.05 eV on a centre and 1 point on a share nine times in ten, but another choice of orbitals often changes a share by 10 to 60% of itself, and typically moves a centre by 0.1 eV, or by 0.3 for an early metal's d and 0.7 for a metal's p."}, "notes": ["Our DFT code projects the states on free atoms' orbitals, made orthogonal by Löwdin's method, and our own script averages over energy, so counts and shares are approximate.", "A shell's centre is the mean energy of the middle 80% of its filled states, over all its element's atoms, and its marks are the means around their 10% and 90% points. Its count includes its share of the bonds, so a formally empty shell has one too.", "Energies are from the Fermi level, and states are counted down to −17 eV. A shell may have gaps between its marks, so its centre is a mean and needn't be a level. Weight in a distant band can pull a mark far out, and the centre too.", "Densities of states are of both spins, and are converged to about 5%, except beside narrow peaks and in dips. Those at the Fermi level are averaged over about 0.1 eV, so beside a steep edge they take in its tail.", "The rest of the states lies in shells that aren't named, such as most elements' outer s, or in no orbital, as between the atoms. Most metals' empty p shells aren't projected on, so their neighbours' counts and shares take in part of that weight.", "The empty d shell of Ca is projected on for the shares, and not for the counts.", "The d shell of Ca is wide enough to take in part of the neighbours' states, so its weight at the Fermi level can be too high.", "These states are calculated without spin–orbit coupling, which would split Bi 6p and Sb 5p."], "caution": "The crystal's structure or ground state is in some doubt; see the notes after the results.", "values": {"filled_shells": {"Ga 4s": {"electrons_per_atom": 1.3, "centre_eV": -6.8, "lower_mark_eV": -10.8, "upper_mark_eV": -3.3}, "Ga 4p": {"electrons_per_atom": 2.6, "centre_eV": null, "lower_mark_eV": null, "upper_mark_eV": -0.4}, "Bi 6s": {"electrons_per_atom": 1.8, "centre_eV": -11.28, "lower_mark_eV": -12.0, "upper_mark_eV": -5.7}, "Bi 6p": {"electrons_per_atom": 3.8, "centre_eV": -2.96, "lower_mark_eV": -5.9, "upper_mark_eV": -1.4}, "Sb 5s": {"electrons_per_atom": 1.7, "centre_eV": -9.3, "lower_mark_eV": -9.9, "upper_mark_eV": -5.2}, "Sb 5p": {"electrons_per_atom": 4.3, "centre_eV": -2.4, "lower_mark_eV": -4.6, "upper_mark_eV": -1.1}}, "states_at_the_fermi_level_per_eV_per_atom": 0.28, "mean_states_per_eV_per_atom_in_ranges_from_the_fermi_level": {"−1.5 to 0 eV": 0.33, "−0.3 to 0 eV": 0.26, "0 to 0.3 eV": 0.43, "0 to 1.5 eV": 0.4}, "shares_at_the_fermi_level_percent": {"Ca 3d": 35, "Ga 4p": 29, "Bi 6p": 14, "Sb 5p": 9, "Ga 4s": 5, "Sb 5s": 1, "Bi 6s": 1, "the rest": 6}, "states_at_the_fermi_level_per_eV_per_atom_of_its_element": {"Ca 3d": 0.25, "Ga 4s": 0.068, "Ga 4p": 0.41, "Bi 6s": 0.007, "Bi 6p": 0.2, "Sb 5s": 0.015, "Sb 5p": 0.13}}, "structure": {"origin_choice": 2, "cell": {"a": 4.472, "b": 8.762, "c": 7.262}, "sites": [["Ca", "4e", 0.25, 0.5268, 0.2432], ["Ga", "2a", 0.25, 0.25, 0.5721], ["Bi", "2b", 0.25, 0.75, 0.6541], ["Sb", "2a", 0.25, 0.25, 0.9372]], "relaxed_in": "r²SCAN+rVV10", "starting_structure": "a calculated one from the Alexandria database"}, "ground_state": {"method": "r²SCAN+rVV10", "program": "our DFT code", "energy_above_hull_meV_per_atom": 99, "magnetic_order": "antiferromagnetic"}, "notes_on_the_results": {"notes": ["Part of Ga 4p lies far down, among the s bands, which pull its lower mark down to −10.0 eV, and can pull its centre too, which comes out at −3.14 eV, so neither is given as a value.", "Within 1.5 eV of the Fermi level the density of states, per eV and atom and averaged over about 0.1 eV, is highest (0.56) at −1.40 eV. Within 1.5 eV of the Fermi level it is lowest (0.13) at −0.75 eV.", "The remaining notes are on the crystal's structure and ground state.", "Only some starts reach its moments, and DFT often gives such a metal moments that the real one lacks, so this one's may not be real."]}, "run_times": {"this_property": ["Our DFT code, r²SCAN+rVV10 single point with density of states, 4 runs (20 atoms, 80 k-points, 576-point k-mesh for the density of states, spin-polarised): 11 to 33 min each on 16 vCPUs, summing to 70 min.", "Of these, the runs added for the analysis of the shells (methods run: r²SCAN+rVV10) used 6.9 vCPU-hours.", "Of these, the runs added for the analysis of the Fermi level (methods run: r²SCAN+rVV10) used 12 vCPU-hours.", "A calculation may also rest on runs that weren't added for it."]}}